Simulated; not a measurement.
{"formula": "Y4P2Se", "space_group": "R-3m", "property": "Bader charges", "method": {"name": "r²SCAN+rVV10, with Bader's analysis of the density", "program": "our DFT code", "known_error": "In our tests on over 100 crystals, our DFT code's and VASP's mean charges of an element differed by 0.01 e in the median, and by about 0.3 e at most, in perchlorates, where our DFT code's match a calculation with all the electrons."}, "notes": ["Sites are numbered by element in the order of the structure's list, and are given only where an element's atoms differ by 0.05 e or more.", "A Bader charge is not an oxidation state: in a salt it's usually smaller, and in an alloy it also counts how the atoms share the space.", "Our own script averages the atoms' charges, and gives any maximum of the density on a bond between two like atoms of a non-metal or metalloid to those atoms.", "Electrons between the atoms, as in an electride, count as an atom's unless the density has a maximum there.", "The remaining notes are on the crystal's structure and ground state.", "r²SCAN+rVV10 can give a metal moments that are too large, or that the real one lacks, and can choose the wrong order."], "values": {"mean_charges_e": {"Y": 1.41, "P": -2.08, "Se": -1.49}, "charges_of_unlike_sites_e": {"Y1": 1.04, "Y2": 1.79}, "mean_basin_volumes_Å3": {"Y": 20.8, "P": 30.9, "Se": 31.2}}, "structure": {"cell": {"a": 3.962, "c": 38.862}, "sites": [["Y", "6c", 0, 0, 0.1273], ["Y", "6c", 0, 0, 0.2864], ["P", "6c", 0, 0, 0.4199], ["Se", "3a", 0, 0, 0]], "relaxed_in": "r²SCAN+rVV10", "starting_structure": "a calculated one from the Alexandria database"}, "ground_state": {"method": "r²SCAN+rVV10", "program": "our DFT code", "energy_above_hull_meV_per_atom": 41, "magnetic_order": "antiferromagnetic"}, "run_times": {"this_property": ["Our DFT code, r²SCAN+rVV10 single point with Bader charges (14 atoms, 361 k-points, spin-polarised): 42 s on 16 vCPUs (AMD EPYC)."]}}